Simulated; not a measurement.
{"formula": "PtAu3Zn8", "space_group": "Fmmm", "property": "Bader charges", "method": {"name": "r²SCAN, with Bader's analysis of the density", "program": "our DFT code", "known_error": "In our tests on over 100 crystals, our DFT code's and VASP's mean charges of an element differed by 0.01 e in the median, and by about 0.3 e at most, in perchlorates, where our DFT code's match a calculation with all the electrons."}, "notes": ["A Bader charge is not an oxidation state: in a salt it's usually smaller, and in an alloy it also counts how the atoms share the space.", "Our own script averages the atoms' charges, and gives any maximum of the density on a bond between two like atoms of a non-metal or metalloid to those atoms.", "Electrons between the atoms, as in an electride, count as an atom's unless the density has a maximum there.", "The values leave out spin–orbit coupling."], "values": {"mean_charges_e": {"Pt": -1.08, "Au": -0.88, "Zn": 0.46}, "mean_basin_volumes_Å3": {"Pt": 23.1, "Au": 23.6, "Zn": 14.1}}, "structure": {"cell": {"a": 7.026, "b": 8.746, "c": 13.445}, "sites": [["Pt", "4a", 0, 0, 0], ["Au", "4b", 0, 0, 0.5], ["Au", "8f", 0.25, 0.25, 0.25], ["Zn", "16m", 0, 0.2459, 0.1027], ["Zn", "16n", 0.2437, 0, 0.1427]], "relaxed_in": "r²SCAN", "starting_structure": "a calculated one from the Alexandria database"}, "ground_state": {"method": "r²SCAN", "program": "our DFT code", "energy_above_hull_meV_per_atom": 49, "magnetic_order": "none"}, "run_times": {"this_property": ["Our DFT code, r²SCAN single point with Bader charges (12 atoms, 432 k-points): 62 s on 4 vCPUs (Intel Xeon)."]}}